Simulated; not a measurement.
{"formula": "Y2Pt4Zn5", "space_group": "Fmmm", "property": "plasma frequency and Fermi velocity", "method": {"name": "r²SCAN", "program": "The DFT code and BoltzTraP2 26.3.1", "known_error": "In our tests on 28 metals, its plasma frequencies missed the measured ones by 13% in the median and were mostly too high, most of all in the magnets Fe and FeSn, at 1.7 and 2.6 times the measured."}, "notes": ["BoltzTraP2 interpolated the bands from 3780 irreducible k-points. The sums over the Fermi surface are at 300 K, without spin–orbit coupling. The plasma frequency is Drude's, unscreened. All electrons are taken to have one mean free path λ, which isn't calculated. Correlations that make electrons heavier are left out."], "structure": {"cell": {"a": 5.22, "b": 9.23, "c": 16.355}, "sites": [["Y", "8i", 0, 0, 0.3489], ["Pt", "16m", 0, 0.1572, 0.1275], ["Zn", "4a", 0, 0, 0], ["Zn", "8e", 0.25, 0.25, 0], ["Zn", "8f", 0.25, 0.25, 0.25]], "relaxed_in": "r²SCAN", "starting_structure": "a calculated one from the Alexandria database"}, "values": {"plasma_frequency_eV": 3.15, "rms_fermi_velocity_1e5_m_per_s": 4.42, "resistivity_times_mean_free_path_1e-16_ohm_m2": 25.1, "lowest_plasma_frequency_eV": 2.21, "highest_plasma_frequency_eV": 4.22, "resistivity_times_mean_free_path_along_best_axis_1e-16_ohm_m2": 16.0, "resistivity_times_mean_free_path_along_worst_axis_1e-16_ohm_m2": 42.9}, "ground_state": {"method": "r²SCAN", "program": "dft", "energy_above_hull_meV_per_atom": 54, "magnetic_order": "none"}, "notes_on_the_results": {"notes": ["The plasma frequency is 4.22 eV along c, 2.68 along b and 2.21 along a, with a root mean square of 3.15. On their own k-mesh, these sums have 0.35 states per eV and atom at the Fermi level.", "The resistivity times λ is 16.0 × 10⁻¹⁶ Ω m² along c, 29.8 along b and 42.9 along a, with a harmonic mean of 25.1."]}, "run_times": {"this_property": ["r²SCAN single point with band energies, 11 runs (11 atoms, 240 k-points): from 10 s (bands at 72 k-points) to 42 s (bands at 1,352 k-points) on 16 vCPUs, summing to 4.8 min.", "BoltzTraP2, band interpolation and Boltzmann transport, 4 runs (11 atoms, 5 bands): from 3 s (72 irreducible k-points) to 12 s (1,352 irreducible k-points) on 4 vCPUs (Intel Xeon), summing to 24 s.", "BoltzTraP2, band interpolation and Boltzmann transport (11 atoms, 5 bands, 3,780 irreducible k-points): 47 s on 32 vCPUs (Intel Xeon).", "Together these used 1.7 vCPU-hours."]}}